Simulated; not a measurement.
{"formula": "C14H10N4O4", "space_group": "P-1", "property": "spin–orbit splittings at the band edges", "method": {"name": "r²SCAN with spin–orbit coupling", "program": "dft", "known_error": "In our tests on 11 semiconductors with no atom heavier than tellurium, r²SCAN's split-off energies were typically 5% under the measured ones (in Carrier and Wei, arXiv:cond-mat/0403409), while its gaps are usually too narrow, and its spin splittings have had only one test against measurement (Sakano et al., arXiv:1205.3005)."}, "notes": ["The bands, and so the gap, were made self-consistent with spin–orbit coupling, with no atom moved.", "The crystal has an inversion, which with time reversal keeps every level twofold, so no band's spins are split.", "Coordinates of k are in the reciprocal axes of the conventional cell.", "The remaining notes are on the crystal's structure and ground state.", "In a crystal of molecules, the gap in r²SCAN+rVV10 was typically 35 to 45% narrower than by G₀W₀ in our tests."], "values": {"r²SCAN_gap_without_the_coupling_eV": 2.83, "r²SCAN_gap_with_the_coupling_eV": 2.83, "valence_top_at": "zone-boundary point k = (0.5, 0.5, 0)", "conduction_bottom_at": "zone-boundary point k = (0.5, 0.5, 0)", "valence_spin_splitting_meV": 0, "valence_spin_splitting_coefficient_α_eV_Å": 0, "conduction_spin_splitting_meV": 0, "conduction_spin_splitting_coefficient_α_eV_Å": 0}, "structure": {"cell": {"a": 3.592, "b": 7.503, "c": 12.216, "alpha": 78.19, "beta": 83.83, "gamma": 82.75}, "sites": [["C", "2i", 0.0244, 0.0262, 0.3231], ["C", "2i", 0.0247, 0.2529, 0.7866], ["C", "2i", 0.1179, 0.7079, 0.3184], ["C", "2i", 0.1336, 0.0711, 0.8318], ["C", "2i", 0.1419, 0.8495, 0.3753], ["C", "2i", 0.2497, 0.5243, 0.3666], ["C", "2i", 0.4566, 0.5987, 0.9671], ["H", "2i", 0.0412, 0.142, 0.3621], ["H", "2i", 0.055, 0.3592, 0.8318], ["H", "2i", 0.2475, 0.0322, 0.913], ["H", "2i", 0.2556, 0.8209, 0.4563], ["H", "2i", 0.2291, 0.7399, 0.8349], ["O", "2i", 0.3008, 0.6021, 0.8746], ["O", "2i", 0.4704, 0.269, 0.9994], ["N", "2i", 0.1088, 0.9354, 0.7782], ["N", "2i", 0.3655, 0.3765, 0.405]], "relaxed_in": "r²SCAN+rVV10", "starting_structure": "a measured one from the Crystallography Open Database"}, "ground_state": {"method": "r²SCAN+rVV10", "program": "dft", "energy_above_hull_meV_per_atom": 279, "magnetic_order": "none"}, "notes_on_the_results": {"notes": ["Without the coupling, neither edge is a threefold level that lies clear of the other bands, so no split-off energy is given.", "The remaining notes are on the crystal's structure and ground state.", "Its volume ends 5% smaller than in the measured structure from which it began. The calculation leaves out thermal and zero-point expansion."]}, "run_times": {"this_property": ["r²SCAN single point, 2 runs (32 atoms): 6 s (32 k-points) and 12 s (144 k-points) on 16 vCPUs (AMD EPYC).", "r²SCAN single point with band energies, 3 runs (32 atoms, 32 k-points): from 7 s (bands at 30 k-points) to 13 s (bands at 68 k-points) on 16 vCPUs (AMD EPYC), summing to 33 s.", "r²SCAN+SOC single point with band energies (32 atoms, 32 k-points, with a search for the band edges over many further k-points): 22 s on 16 vCPUs (AMD EPYC).", "Together these used 19 vCPU-minutes."]}}